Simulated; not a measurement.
{"formula": "LiCu2P2", "space_group": "I4/mmm", "property": "electric field gradients and quadrupole couplings", "method": {"name": "r²SCAN", "program": "dft", "known_error": "In our tests on 74 crystals, 83 quadrupole couplings of various elements lay typically 10% from the measured ones, and within 25% four times in five, though small ones can be far off."}, "notes": ["The gradients are for atoms at rest. Vzz is the tensor's principal value of largest size. A coupling is the size of eQVzz/h, for the isotope's tabulated quadrupole moment Q (Stone, IAEA, INDC(NDS)-0833, 2021)."], "caution": "Some of these results are doubtful; see the notes after them.", "values": {"sites": {"Li": {"Vzz_1e21_V_per_m2": -0.01}, "Cu": {"Vzz_1e21_V_per_m2": -0.81, "asymmetry": 0.0, "Vzz_axis": "along c", "isotope": "63Cu", "quadrupole_coupling_size_MHz": 4.32, "highest_NQR_line_MHz": 2.16}, "P": {"Vzz_1e21_V_per_m2": 5.05, "asymmetry": 0.0}}}, "structure": {"cell": {"a": 3.859, "c": 9.491}, "sites": [["Li", "2a", 0, 0, 0], ["Cu", "4d", 0, 0.5, 0.25], ["P", "4e", 0, 0, 0.3871]], "relaxed_in": "r²SCAN", "starting_structure": "a measured one from the Crystallography Open Database"}, "ground_state": {"method": "r²SCAN", "program": "dft", "energy_above_hull_meV_per_atom": 0, "magnetic_order": "none"}, "notes_on_the_results": {"notes": ["By Löwdin's projections, Cu's d orbitals hold 9.73 electrons, and dxy + dx²−y² − (dxz + dyz)/2 − dz² is +0.01, with z along the axis of Vzz. These counts move charge from anions to cations, so they compare only between sites with like neighbours, and to about 0.03 electron. A positive imbalance makes Vzz more positive, but uneven p orbitals, which aren't counted, often outweigh it.", "At Li and P, a coarser mesh of k-points may change the gradient by up to a quarter, or by 0.04 × 10²¹ V/m² where it is small.", "At Li the asymmetry comes out as 0.00, and 7Li's coupling and highest NQR line as 0.0076 and 0.0038 MHz. Only Vzz is given as a value, and it shows only that the gradient is near zero, since in a metal so small a one may be mostly the k-mesh's noise."]}, "run_times": {"this_property": ["r²SCAN single point with electric field gradients, 2 runs (5 atoms): 15 s (3,087 k-points) and 23 s (5,400 k-points) on 4 vCPUs (AMD EPYC).", "r²SCAN single point (5 atoms, 1,600 k-points): 11 s on 4 vCPUs (AMD EPYC).", "Together these used 3.3 vCPU-minutes."]}}